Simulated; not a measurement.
{"formula": "Tl3BiCl6", "space_group": "P4_2/m", "property": "relaxed structure and formation energy", "method": {"name": "r²SCAN+rVV10", "program": "dft", "known_error": "On compounds with a large volume per atom in our tests, it missed measured formation enthalpies by 0.06 eV per atom and volumes by 1.7% on average. Its competing phases and elements may have used one too. Put on one zero, their energies agreed within 0.13 meV per atom in nine of ten, but about one magnetic run in fifty ended in another state."}, "notes": ["A learned potential took the relaxation's first steps, and DFT finished it. No distortion of lower symmetry was looked for, except any that an order of spins or orbitals brings, so the crystal may be unstable against one.", "The values with spin–orbit coupling rest on a further run, with no atom moved. All the others leave it out. In our tests on four compounds of Pb, formation energies lay 0.12 eV per atom below measured enthalpies on average without the coupling, and 0.03 below with it.", "The hull is built from a list of measured and predicted phases of these elements, in the same method. Most of those were relaxed by a learned potential and then loosely by DFT, which in a few left the potential's cell as it was.", "Without spin–orbit coupling, which lowers free atoms of Tl, Pb, Bi and Po, the cohesive energy is too high.", "A label such as Tl1 counts that element's sites, in the structure's order.", "The formation energy is relative to hcp Tl, rhombohedral Bi and Cl₂ molecules.", "Without spin–orbit coupling, the gap in r²SCAN+rVV10 of a compound of Pb, Bi or Po can be far wider than the real one, as it is in PbTe and Bi₂Te₃.", "With spin–orbit coupling a gap in r²SCAN+rVV10 is usually too narrow, so it needn't be nearer the real one than the gap without."], "values": {"formation_energy_eV_per_atom": -1.253, "energy_above_hull_meV_per_atom": 11, "cohesive_energy_eV_per_atom": 3.0, "band_gap_eV": 3.11, "gap_is_direct": false, "least_direct_gap_eV": 3.28, "density_g_per_cm3": 5.92, "volume_Å3_per_atom": 29.02, "magnetic_order": "none", "formation_energy_with_spin_orbit_eV_per_atom": -1.153, "band_gap_with_spin_orbit_eV": 2.44, "least_direct_gap_with_spin_orbit_eV": 2.54, "dimensions_of_bonding": 3, "is_polar": false, "nearest_neighbours_Å": {"Bi–Cl": 2.7, "Tl–Cl": 3.1}, "neighbours": {"Tl1": "8 Cl (4 at 3.22 and 4 at 3.28 Å) and 2 Tl at 3.68 Å [TlCl₈ cube]", "Tl2": "10 Cl at 3.10 to 3.73 Å", "Bi": "6 Cl (4 at 2.70 and 2 at 2.71 Å) [BiCl₆ octahedron, angles 86 to 94°]", "Cl1": "1 Bi at 2.71 Å and 2 Tl at 3.10 and 3.14 Å", "Cl2": "1 Bi at 2.70 Å and 5 Tl at 3.22 to 3.67 Å"}, "lowest_mixture_of_other_formulas": [{"formula": "Tl2BiCl5", "space_group": "Pnma", "share_of_atoms": 0.8, "formation_energy_eV_per_atom": -1.276, "structure_is_from": "Alexandria"}, {"formula": "TlCl", "space_group": "Pm-3m", "share_of_atoms": 0.2, "formation_energy_eV_per_atom": -1.214, "structure_is_from": "the Materials Project"}], "energy_above_that_mixture_meV_per_atom": 11}, "structure": {"cell": {"a": 8.875, "c": 7.368}, "sites": [["Tl", "2a", 0, 0, 0], ["Tl", "4j", 0.4166, 0.2327, 0], ["Bi", "2c", 0, 0.5, 0], ["Cl", "4j", 0.2982, 0.5659, 0], ["Cl", "8k", 0.0676, 0.294, 0.2573]], "relaxed_in": "r²SCAN+rVV10", "before_relaxation": {"source": "a calculated one from the Materials Project", "space_group": "P4_2/m", "cell": {"a": 8.973, "c": 7.504}, "sites": [["Tl", "2a", 0, 0, 0], ["Tl", "4j", 0.4217, 0.233, 0], ["Bi", "2c", 0, 0.5, 0], ["Cl", "4j", 0.2958, 0.5627, 0], ["Cl", "8k", 0.0625, 0.2952, 0.2546]]}}, "notes_on_the_results": {"notes": ["Through its 8 Cl, Tl1 shares faces with 4 Tl, edges with 6 Tl and 2 Bi, and corners with 4 Tl and 4 Bi. Through its 10 Cl, Tl2 shares faces with 6 Tl and 3 Bi, edges with 4 Tl, and corners with 8 Tl and 1 Bi. Through its 6 Cl, Bi shares faces with 6 Tl, edges with 2 Tl, and corners with 6 Tl.", "Another structure of this formula, one from OQMD in space group P2_1/c, lies 18 meV per atom above the crystal.", "The relaxed crystal is itself among the listed phases, one from the Materials Project, and the Materials Project or the COD lists a sample in its space group.", "No moments survive from a start with parallel spins.", "The band gap is indirect, from X to Γ. The least direct gap lies at Γ."]}, "run_times": {"relaxation_and_ground_state": ["r²SCAN+rVV10 single point (20 atoms, 3×3×3 k-mesh, spin-polarised): 7 s on 16 vCPUs (AMD EPYC).", "r²SCAN+rVV10 single point (20 atoms, 3×3×3 k-mesh): 11 s on 4 vCPUs (AMD EPYC).", "r²SCAN+rVV10 relaxation, 2 runs (20 atoms): 10 s (3×3×3 k-mesh, 6 steps) and 11 s (72 k-points, 2 steps) on 16 vCPUs (AMD EPYC).", "r²SCAN+rVV10 single point with band energies, 2 runs (20 atoms, 3×3×3 k-mesh): 6 s (bands at 9 k-points) and 12 s (bands at 31 k-points) on 16 vCPUs (AMD EPYC).", "r²SCAN+rVV10+SOC single point with band energies, 2 runs (20 atoms, 3×3×3 k-mesh): 17 s (bands at 10 k-points) and 18 s (with a search for the band edges over many further k-points) on 16 vCPUs (AMD EPYC).", "Together these used 22 vCPU-minutes."]}}